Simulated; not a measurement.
{"formula": "Na3Ca2NpS6", "space_group": "C2/m", "property": "Mössbauer parameters", "of": {"nucleus": "237Np"}, "method": {"name": "r²SCAN", "program": "dft", "known_error": "In our tests its isomer shifts missed 6 measured ones by 6 mm/s on average, of a range of 92."}, "notes": ["The parameters are for atoms at rest. They are calculated with harder PAW data than usual. Velocities are for the γ ray of 59.54 keV. The coupling is eQVzz, for the ground level's tabulated quadrupole moment Q of +3886 mb (Stone, IAEA, INDC(NDS)-0833, 2021).", "The isomer shift is against NpAl₂, from the density at the nucleus by a straight line that is fitted to the measured shifts of 6 sites. So few sites, of which only one is in a metal, make the known error itself unsure. The one of Np(VI) was missed by 16 mm/s when it was left out of the fit. We haven't compared this nucleus's calculated couplings with measured ones.", "Spin–orbit coupling is left out, which can move the gradients at and beside Np. In our tests it moved some heavy elements' by next to nothing, and Bi's in Bi₂Se₃ by over half.", "The gradients are those of the magnetic state, whose order, uneven filling of the orbitals or slight distortion can give a site a gradient or an asymmetry that the structure's symmetry forbids.", "The remaining notes are on the crystal's structure and ground state.", "A partly filled 5f shell has several states in r²SCAN, and a calculation can end in one that is up to 0.1 eV per atom above the lowest, with another gap and another ranking of the magnetic orders.", "The ground state's moments on neptunium are the spins alone, without the orbital moments that spin–orbit coupling brings. The real moments on neptunium, and their order, may be quite different, or they may vanish.", "r²SCAN puts the filled 5f levels of neptunium too high and the empty ones too low, so the real gap may be much wider than r²SCAN's.", "r²SCAN can choose the wrong magnetic order, or give one to a crystal that really has none."], "caution": "The crystal's structure or ground state is in some doubt; see the notes after the results.", "values": {"sites": {"Np": {"isomer_shift_mm_per_s": -20, "quadrupole_coupling_mm_per_s": null}}}, "structure": {"cell": {"a": 6.965, "b": 12.014, "c": 6.961, "beta": 109.37}, "sites": [["Na", "2a", 0, 0, 0], ["Na", "4g", 0, 0.3312, 0], ["Ca", "4h", 0, 0.1674, 0.5], ["Np", "2d", 0, 0.5, 0.5], ["S", "4i", 0.2634, 0, 0.7243], ["S", "8j", 0.2344, 0.3438, 0.7305]], "relaxed_in": "r²SCAN", "starting_structure": "a calculated one from the Alexandria database"}, "ground_state": {"method": "r²SCAN", "program": "dft", "energy_above_hull_meV_per_atom": 17, "magnetic_order": "ferromagnetic", "kind_of_order_is_decided_in_this_method": false}, "notes_on_the_results": {"notes": ["At Np the calculation gives a quadrupole coupling eQVzz of +7.91 mm/s, from Vzz = +4.04 at 86° to its shortest bond (to S) and η = 0.59, with Vzz in 10²¹ V/m².", "No quadrupole coupling is given as a value, since the f shell may be partly filled, and this calculation can't be relied on for which of its orbitals are filled.", "No hyperfine field is given, since at Np it usually comes mostly from the 5f electrons' orbital moment, which needs spin–orbit coupling.", "The remaining notes are on the crystal's structure and ground state.", "The magnetic order is undecided, since the states that were compared may fill their orbitals differently."]}, "run_times": {"this_property": ["r²SCAN single point with electric field gradients (12 atoms, 135 k-points, spin-polarised, 800 eV cutoff): 66 s on 16 vCPUs (AMD EPYC)."]}}